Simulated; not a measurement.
{"formula": "AgCu2MgO2(SeO4)2", "space_group": "P1", "property": "altermagnetism and spin splitting", "method": {"name": "r²SCAN+U (U = 3 eV on Cu)", "program": "dft", "known_error": "Its classing of a given order agreed with a second analysis for all 137 antiferromagnets in our tests, so it is as sure as the calculated order and structure."}, "notes": ["These values belong to the calculated collinear order, which may well not be the real one, and another order would have others.", "The remaining notes are on the crystal's structure and ground state.", "In our tests on ten oxides and oxychlorides of divalent Cu, the gap in r²SCAN with a U missed measured ones by 0.4 eV on average, and was from 1.0 too narrow to 0.4 too wide.", "r²SCAN+U can choose the wrong magnetic order, or give one to a crystal that really has none.", "Where Cu is beyond divalent, the gap and the moments can be false: r²SCAN with a U gave both to LaCuO₃, whose films are paramagnetic metals (Wang et al., arXiv:2504.07369, 2025)."], "caution": "The crystal's structure or ground state is in some doubt; see the notes after the results.", "structure": {"cell": {"a": 5.744, "b": 5.968, "c": 7.284, "alpha": 102.06, "beta": 100.27, "gamma": 113.8}, "sites": [["Ag", "1a", 0, 0, 0], ["Cu", "1a", 0.0959, 0.1478, 0.5771], ["Cu", "1a", 0.5911, 0.6411, 0.5585], ["Mg", "1a", 0.0276, 0.5491, 0.3956], ["Se", "1a", 0.5081, 0.9477, 0.2476], ["Se", "1a", 0.6784, 0.3314, 0.8655], ["O", "1a", 0.2717, 0.4948, 0.5984], ["O", "1a", 0.3151, 0.0867, 0.2745], ["O", "1a", 0.3523, 0.1795, 0.8181], ["O", "1a", 0.4012, 0.7169, 0.3595], ["O", "1a", 0.4967, 0.8208, 0.0268], ["O", "1a", 0.7757, 0.5696, 0.7605], ["O", "1a", 0.7908, 0.1321, 0.7761], ["O", "1a", 0.816, 0.1713, 0.3772], ["O", "1a", 0.8263, 0.4738, 0.1005], ["O", "1a", 0.904, 0.789, 0.5033]], "relaxed_in": "r²SCAN+U (U = 3 eV on Cu)", "starting_structure": "a calculated one from the Materials Project"}, "values": {"is_altermagnet": false, "largest_spin_moment_within_a_sphere_μB": 0.68}, "ground_state": {"method": "r²SCAN+U", "program": "dft", "energy_above_hull_meV_per_atom": 121, "magnetic_order": "antiferromagnetic", "kind_of_order_is_decided_in_this_method": false}, "notes_on_the_results": {"notes": ["In the calculated order, spins are opposed in all of the Cu1–Cu1 pairs at 5.74 Å and in all at 5.97 Å. An element's sites are numbered as they come in the structure. The real crystal's pattern can be another.", "It isn't an altermagnet, since a translation takes one spin's atoms to the other's, which makes the two spins' bands the same at every k-point.", "The remaining notes are on the crystal's structure and ground state.", "The crystal's relaxation began in space group Cm with 16 atoms in the primitive cell, and didn't keep that symmetry.", "The magnetic order is undecided, since the lowest states are too close to rank with confidence."]}}